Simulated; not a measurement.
{"material": "amorphous Hf₀.₈Zr₀.₂O₁.₇₁N₀.₁₉ on GaN", "family": "amorphous insulators on GaN and silicon carbide", "design": {"channel": "GaN", "host": "Hf", "guest": "Zr", "share": 0.2, "nitrogen": 0.1}, "what": "one periodic stack of amorphous Hf₀.₈Zr₀.₂O₁.₇₁N₀.₁₉ and GaN(0001), with two interfaces", "formula": "Ga120Hf29Zr7H18N128O69", "method": "Quenched from the melt with the learned potential PET-MAD, and partly relaxed in r²SCAN with the channel's inner planes held. The barriers use this stack's line-up, HSE06 edges for the channel, and dielectric-dependent PBE0 edges for the vibrating glass. The channel is two mirrored halves, whose backs are capped with hydrogen and face each other across a gap.", "check_against_measurements": {"summary": "Barriers for holes were compared with 18 photoemission values from three groups, mostly of simple oxides on GaN. A change of insulator within one group's values was 0.63 eV off, against 1.03 eV for predicting no change, but among the metal oxides alone it was hardly better than predicting no change. Barriers for electrons failed the same check (1.6 eV off, no better than no change), and oxynitrides, the interface's own dipole and the other properties are unchecked.", "properties": {"barrier for holes": {"bar": "missed, with an error in a change of 0.63 eV, where 0.5 was allowed and predicting no change gives 1.03", "least_change_taken_as_resolved": "0.65 eV"}}, "failed": {"barrier for electrons": "an error in a change of 1.63 eV, against a bar of 0.50 and 1.60 for predicting no change"}}, "known_limit": "Against 12 measured cases on GaN and SiC, ten of this method's conduction edges were within about 0.8 eV, as often high as low. MgO's was about 3 eV too low, and that of an oxide of Al and Ti 1.5 eV too high. So a change in the barrier for electrons between insulators was no better than predicting none.", "caveats": ["By our own rule, a cell is partly crystallised if its cations' strongest Bragg peak is over half a perfect crystal's. Glassy ones have 0.15 to 0.4 of it, and some lie between.", "The hybrid's gaps of these glasses can miss those of real films by about 2 eV either way. Silica's is 9.9 eV against a measured 8.9 (Afanas'ev and Stesmans, 2000), and MgO's barriers on GaN are 2.3 eV for holes and 0.1 for electrons, against a measured 1.2 and 2.8 (Supardan and colleagues, 2019)."], "against_photoemission": "This very pair wasn't compared. In the check's HfO₂ on GaN, the barrier for holes is 0.31 eV above the median of 2 series of measurements (whose values span 1.3 eV). Nitrogen moves the valence edge, and this design may miss by another amount.", "quench_ps": 13.8, "partly_crystallised": false, "strongest_bragg_peak_of_the_cations": 0.34, "barriers_ev": {"electrons": 1.82, "holes": 0.311}, "r2scan_gap_at_one_k_point_ev": 2.332, "largest_force_left_ev_angstrom": 0.041, "structure_from_learned_potential": {"lattice_angstrom": [[9.567, 5.524, 0.0], [-9.567, 5.524, 0.0], [0.0, 0.0, 44.428]], "sites_fractional": [["Ga", 0.9988, 0.4994, 0.6306], ["Ga", 0.1603, 0.8298, 0.6327], ["Ga", 0.9937, 0.9988, 0.633], ["Ga", 0.1612, 0.3345, 0.6306], ["Ga", 0.3281, 0.6652, 0.632], ["Ga", 0.3244, 0.1622, 0.6317], ["Ga", 0.4941, 0.4998, 0.6317], ["Ga", 0.6606, 0.8329, 0.6319], ["Ga", 0.4943, 0.9991, 0.6309], ["Ga", 0.6618, 0.3322, 0.6239], ["Ga", 0.8272, 0.6694, 0.6338], ["Ga", 0.8293, 0.1653, 0.6308], ["N", 0.1616, 0.6669, 0.6166], ["N", 0.3252, 0.9967, 0.6169], ["N", 0.1602, 0.1649, 0.617], ["N", 0.3291, 0.4994, 0.6168], ["N", 0.4952, 0.833, 0.6173], ["N", 0.4929, 0.3301, 0.6175], ["N", 0.6626, 0.6668, 0.6171], ["N", 0.8287, 0.9986, 0.6173], ["N", 0.663, 0.1659, 0.6163], ["N", 0.8295, 0.5023, 0.6183], ["N", 0.9952, 0.8324, 0.6185], ["N", 0.9934, 0.3317, 0.6161], ["Ga", 0.1668, 0.6676, 0.5731], ["Ga", 0.3316, 0.9991, 0.5733], ["Ga", 0.1653, 0.166, 0.5733], ["Ga", 0.3327, 0.5002, 0.5731], ["Ga", 0.4994, 0.8328, 0.5733], ["Ga", 0.4969, 0.3329, 0.5724], ["Ga", 0.6667, 0.6671, 0.5734], ["Ga", 0.8332, 0.9993, 0.5733], ["Ga", 0.6664, 0.1649, 0.572], ["Ga", 0.835, 0.5027, 0.5728], ["Ga", 0.9999, 0.8337, 0.5739], ["Ga", 0.9995, 0.333, 0.5727], ["N", 0.0, 0.5, 0.5587], ["N", 0.1667, 0.8333, 0.5587], ["N", 0.0, 0.0, 0.5587], ["N", 0.1667, 0.3333, 0.5587], ["N", 0.3333, 0.6667, 0.5587], ["N", 0.3333, 0.1667, 0.5587], ["N", 0.5, 0.5, 0.5587], ["N", 0.6667, 0.8333, 0.5587], ["N", 0.5, 0.0, 0.5587], ["N", 0.6667, 0.3333, 0.5587], ["N", 0.8333, 0.6667, 0.5587], ["N", 0.8333, 0.1667, 0.5587], ["Ga", 0.0, 0.5, 0.5146], ["Ga", 0.1667, 0.8333, 0.5146], ["Ga", 0.0, 0.0, 0.5146], ["Ga", 0.1667, 0.3333, 0.5146], ["Ga", 0.3333, 0.6667, 0.5146], ["Ga", 0.3333, 0.1667, 0.5146], ["Ga", 0.5, 0.5, 0.5146], ["Ga", 0.6667, 0.8333, 0.5146], ["Ga", 0.5, 0.0, 0.5146], ["Ga", 0.6667, 0.3333, 0.5146], ["Ga", 0.8333, 0.6667, 0.5146], ["Ga", 0.8333, 0.1667, 0.5146], ["N", 0.1667, 0.6667, 0.5002], ["N", 0.3333, 1.0, 0.5002], ["N", 0.1667, 0.1667, 0.5002], ["N", 0.3333, 0.5, 0.5002], ["N", 0.5, 0.8333, 0.5002], ["N", 0.5, 0.3333, 0.5002], ["N", 0.6667, 0.6667, 0.5002], ["N", 0.8333, 1.0, 0.5002], ["N", 0.6667, 0.1667, 0.5002], ["N", 0.8333, 0.5, 0.5002], ["N", 0.0, 0.8333, 0.5002], ["N", 1.0, 0.3333, 0.5002], ["Ga", 0.1667, 0.6667, 0.4562], ["Ga", 0.3333, 1.0, 0.4562], ["Ga", 0.1667, 0.1667, 0.4562], ["Ga", 0.3333, 0.5, 0.4562], ["Ga", 0.5, 0.8333, 0.4562], ["Ga", 0.5, 0.3333, 0.4562], ["Ga", 0.6667, 0.6667, 0.4562], ["Ga", 0.8333, 1.0, 0.4562], ["Ga", 0.6667, 0.1667, 0.4562], ["Ga", 0.8333, 0.5, 0.4562], ["Ga", 0.0, 0.8333, 0.4562], ["Ga", 1.0, 0.3333, 0.4562], ["N", 0.0, 0.5, 0.4417], ["N", 0.1667, 0.8333, 0.4417], ["N", 0.0, 0.0, 0.4417], ["N", 0.1667, 0.3333, 0.4417], ["N", 0.3333, 0.6667, 0.4417], ["N", 0.3333, 0.1667, 0.4417], ["N", 0.5, 0.5, 0.4417], ["N", 0.6667, 0.8333, 0.4417], ["N", 0.5, 0.0, 0.4417], ["N", 0.6667, 0.3333, 0.4417], ["N", 0.8333, 0.6667, 0.4417], ["N", 0.8333, 0.1667, 0.4417], ["Ga", 0.0, 0.5, 0.3977], ["Ga", 0.1667, 0.8333, 0.3977], ["Ga", 0.0, 0.0, 0.3977], ["Ga", 0.1667, 0.3333, 0.3977], ["Ga", 0.3333, 0.6667, 0.3977], ["Ga", 0.3333, 0.1667, 0.3977], ["Ga", 0.5, 0.5, 0.3977], ["Ga", 0.6667, 0.8333, 0.3977], ["Ga", 0.5, 0.0, 0.3977], ["Ga", 0.6667, 0.3333, 0.3977], ["Ga", 0.8333, 0.6667, 0.3977], ["Ga", 0.8333, 0.1667, 0.3977], ["N", 0.1667, 0.6667, 0.3833], ["N", 0.3333, 1.0, 0.3833], ["N", 0.1667, 0.1667, 0.3833], ["N", 0.3333, 0.5, 0.3833], ["N", 0.5, 0.8333, 0.3833], ["N", 0.5, 0.3333, 0.3833], ["N", 0.6667, 0.6667, 0.3833], ["N", 0.8333, 1.0, 0.3833], ["N", 0.6667, 0.1667, 0.3833], ["N", 0.8333, 0.5, 0.3833], ["N", 0.0, 0.8333, 0.3833], ["N", 1.0, 0.3333, 0.3833], ["H", 0.3333, 1.0, 0.3603], ["H", 0.1667, 0.1667, 0.3603], ["H", 0.3333, 0.5, 0.3603], ["H", 0.5, 0.8333, 0.3603], ["H", 0.6667, 0.6667, 0.3603], ["H", 0.6667, 0.1667, 0.3603], ["H", 0.8333, 0.5, 0.3603], ["H", 0.0, 0.8333, 0.3603], ["H", 1.0, 0.3333, 0.3603], ["Ga", 0.0075, 0.504, 0.0008], ["Ga", 0.174, 0.8384, 0.0001], ["Ga", 0.0011, 0.9981, 0.0022], ["Ga", 0.1715, 0.3313, 0.9991], ["Ga", 0.3404, 0.6694, 0.0001], ["Ga", 0.3401, 0.1683, 0.0034], ["Ga", 0.5057, 0.5007, 0.9994], ["Ga", 0.6699, 0.8321, 0.9991], ["Ga", 0.5076, 0.0026, 0.9988], ["Ga", 0.6775, 0.3349, 0.9995], ["Ga", 0.839, 0.6669, 0.9989], ["Ga", 0.8444, 0.167, 0.002], ["N", 0.1741, 0.6705, 0.0145], ["N", 0.3418, 0.0015, 0.0152], ["N", 0.1699, 0.1645, 0.0155], ["N", 0.3385, 0.5007, 0.0134], ["N", 0.5057, 0.8355, 0.014], ["N", 0.5111, 0.3379, 0.0143], ["N", 0.6712, 0.6666, 0.0136], ["N", 0.8333, 0.996, 0.0154], ["N", 0.6747, 0.168, 0.0142], ["N", 0.8394, 0.5021, 0.0144], ["N", 0.0039, 0.832, 0.0148], ["N", 0.0083, 0.3374, 0.0144], ["Ga", 0.1679, 0.6674, 0.0584], ["Ga", 0.3345, 0.9995, 0.0588], ["Ga", 0.1667, 0.1665, 0.0591], ["Ga", 0.334, 0.5001, 0.058], ["Ga", 0.501, 0.834, 0.0581], ["Ga", 0.5024, 0.3349, 0.0586], ["Ga", 0.6674, 0.6668, 0.058], ["Ga", 0.8326, 0.9988, 0.0591], ["Ga", 0.6672, 0.1667, 0.0583], ["Ga", 0.834, 0.5004, 0.0584], ["Ga", 0.0004, 0.8327, 0.0586], ["Ga", 0.0015, 0.3343, 0.0585], ["N", 0.0, 0.5, 0.0729], ["N", 0.1667, 0.8333, 0.0729], ["N", 0.0, 0.0, 0.0729], ["N", 0.1667, 0.3333, 0.0729], ["N", 0.3333, 0.6667, 0.0729], ["N", 0.3333, 0.1667, 0.0729], ["N", 0.5, 0.5, 0.0729], ["N", 0.6667, 0.8333, 0.0729], ["N", 0.5, 0.0, 0.0729], ["N", 0.6667, 0.3333, 0.0729], ["N", 0.8333, 0.6667, 0.0729], ["N", 0.8333, 0.1667, 0.0729], ["Ga", 0.0, 0.5, 0.1169], ["Ga", 0.1667, 0.8333, 0.1169], ["Ga", 0.0, 0.0, 0.1169], ["Ga", 0.1667, 0.3333, 0.1169], ["Ga", 0.3333, 0.6667, 0.1169], ["Ga", 0.3333, 0.1667, 0.1169], ["Ga", 0.5, 0.5, 0.1169], ["Ga", 0.6667, 0.8333, 0.1169], ["Ga", 0.5, 0.0, 0.1169], ["Ga", 0.6667, 0.3333, 0.1169], ["Ga", 0.8333, 0.6667, 0.1169], ["Ga", 0.8333, 0.1667, 0.1169], ["N", 0.1667, 0.6667, 0.1313], ["N", 0.3333, 1.0, 0.1313], ["N", 0.1667, 0.1667, 0.1313], ["N", 0.3333, 0.5, 0.1313], ["N", 0.5, 0.8333, 0.1313], ["N", 0.5, 0.3333, 0.1313], ["N", 0.6667, 0.6667, 0.1313], ["N", 0.8333, 1.0, 0.1313], ["N", 0.6667, 0.1667, 0.1313], ["N", 0.8333, 0.5, 0.1313], ["N", 0.0, 0.8333, 0.1313], ["N", 1.0, 0.3333, 0.1313], ["Ga", 0.1667, 0.6667, 0.1754], ["Ga", 0.3333, 1.0, 0.1754], ["Ga", 0.1667, 0.1667, 0.1754], ["Ga", 0.3333, 0.5, 0.1754], ["Ga", 0.5, 0.8333, 0.1754], ["Ga", 0.5, 0.3333, 0.1754], ["Ga", 0.6667, 0.6667, 0.1754], ["Ga", 0.8333, 1.0, 0.1754], ["Ga", 0.6667, 0.1667, 0.1754], ["Ga", 0.8333, 0.5, 0.1754], ["Ga", 0.0, 0.8333, 0.1754], ["Ga", 1.0, 0.3333, 0.1754], ["N", 0.0, 0.5, 0.1898], ["N", 0.1667, 0.8333, 0.1898], ["N", 0.0, 0.0, 0.1898], ["N", 0.1667, 0.3333, 0.1898], ["N", 0.3333, 0.6667, 0.1898], ["N", 0.3333, 0.1667, 0.1898], ["N", 0.5, 0.5, 0.1898], ["N", 0.6667, 0.8333, 0.1898], ["N", 0.5, 0.0, 0.1898], ["N", 0.6667, 0.3333, 0.1898], ["N", 0.8333, 0.6667, 0.1898], ["N", 0.8333, 0.1667, 0.1898], ["Ga", 0.0, 0.5, 0.2338], ["Ga", 0.1667, 0.8333, 0.2338], ["Ga", 0.0, 0.0, 0.2338], ["Ga", 0.1667, 0.3333, 0.2338], ["Ga", 0.3333, 0.6667, 0.2338], ["Ga", 0.3333, 0.1667, 0.2338], ["Ga", 0.5, 0.5, 0.2338], ["Ga", 0.6667, 0.8333, 0.2338], ["Ga", 0.5, 0.0, 0.2338], ["Ga", 0.6667, 0.3333, 0.2338], ["Ga", 0.8333, 0.6667, 0.2338], ["Ga", 0.8333, 0.1667, 0.2338], ["N", 0.1667, 0.6667, 0.2482], ["N", 0.3333, 1.0, 0.2482], ["N", 0.1667, 0.1667, 0.2482], ["N", 0.3333, 0.5, 0.2482], ["N", 0.5, 0.8333, 0.2482], ["N", 0.5, 0.3333, 0.2482], ["N", 0.6667, 0.6667, 0.2482], ["N", 0.8333, 1.0, 0.2482], ["N", 0.6667, 0.1667, 0.2482], ["N", 0.8333, 0.5, 0.2482], ["N", 0.0, 0.8333, 0.2482], ["N", 1.0, 0.3333, 0.2482], ["H", 0.3333, 1.0, 0.2712], ["H", 0.1667, 0.1667, 0.2712], ["H", 0.3333, 0.5, 0.2712], ["H", 0.5, 0.8333, 0.2712], ["H", 0.6667, 0.6667, 0.2712], ["H", 0.6667, 0.1667, 0.2712], ["H", 0.8333, 0.5, 0.2712], ["H", 0.0, 0.8333, 0.2712], ["H", 1.0, 0.3333, 0.2712], ["O", 0.4855, 0.0244, 0.6707], ["Zr", 0.2344, 0.1301, 0.8739], ["O", 0.8126, 0.1585, 0.6724], ["Hf", 0.4785, 0.8284, 0.7493], ["O", 0.7509, 0.3446, 0.782], ["Hf", 0.4115, 0.3303, 0.8165], ["O", 0.2741, 0.4872, 0.8496], ["O", 0.2208, 0.2279, 0.8339], ["O", 0.8699, 0.1611, 0.9604], ["O", 0.9653, 0.776, 0.7544], ["O", 0.2464, 0.2743, 0.7349], ["O", 0.9429, 0.9168, 0.8122], ["Zr", 0.6091, 0.175, 0.7577], ["O", 0.456, 0.5017, 0.7933], ["O", 0.2958, 0.1423, 0.6731], ["O", 0.2044, 0.6152, 0.8938], ["Hf", 0.5117, 0.8403, 0.9284], ["Hf", 0.3363, 0.9967, 0.6968], ["O", 0.4385, 0.741, 0.8381], ["O", 0.8123, 0.8456, 0.7205], ["O", 0.0225, 0.5366, 0.9589], ["O", 0.0623, 0.5391, 0.844], ["N", 0.1832, 0.8589, 0.9573], ["O", 0.6611, 0.7352, 0.8405], ["O", 0.6924, 0.4989, 0.9048], ["Zr", 0.2483, 0.6106, 0.8146], ["O", 0.8388, 0.8101, 0.9032], ["O", 0.9086, 0.2028, 0.7893], ["Hf", 0.4774, 0.6056, 0.8609], ["O", 0.6364, 0.8276, 0.7799], ["O", 0.5093, 0.5079, 0.6721], ["N", 0.4413, 0.2002, 0.7882], ["O", 0.6451, 0.0201, 0.7311], ["O", 0.519, 0.6759, 0.9033], ["O", 0.3737, 0.1864, 0.9622], ["Hf", 0.8592, 0.8522, 0.8563], ["O", 0.4374, 0.1934, 0.8471], ["O", 0.3389, 0.6958, 0.7764], ["O", 0.6435, 0.802, 0.9567], ["Zr", 0.9757, 0.8134, 0.709], ["O", 0.3505, 0.8673, 0.9113], ["Hf", 0.0865, 0.2956, 0.7576], ["Zr", 0.8414, 0.5351, 0.7535], ["O", 0.9272, 0.2039, 0.9013], ["O", 0.9789, 0.6268, 0.7172], ["O", 0.7767, 0.3297, 0.7266], ["O", 0.9715, 0.2778, 0.8454], ["Hf", 0.6068, 0.3324, 0.8734], ["O", 0.2119, 0.3119, 0.8989], ["Hf", 0.0295, 0.1531, 0.9324], ["Zr", 0.766, 0.1479, 0.8673], ["Hf", 0.7854, 0.0007, 0.7041], ["O", 0.5257, 0.688, 0.7312], ["O", 0.9842, 0.9983, 0.6755], ["Zr", 0.6775, 0.6602, 0.9307], ["O", 0.4208, 0.2275, 0.9038], ["O", 0.525, 0.4508, 0.8532], ["O", 0.9614, 0.7367, 0.8469], ["Hf", 0.3458, 0.3227, 0.9353], ["O", 0.2404, 0.9544, 0.8616], ["N", 0.1779, 0.3018, 0.9579], ["N", 0.1598, 0.0508, 0.9181], ["O", 0.7272, 0.336, 0.9577], ["Hf", 0.385, 0.0153, 0.8203], ["N", 0.9647, 0.1734, 0.7217], ["O", 0.027, 0.0439, 0.8647], ["N", 0.8368, 0.6661, 0.9558], ["O", 0.9849, 0.5803, 0.7892], ["O", 0.3215, 0.825, 0.7222], ["Hf", 0.0093, 0.855, 0.9341], ["O", 0.3008, 0.6549, 0.672], ["Hf", 0.1264, 0.7334, 0.8649], ["O", 0.1592, 0.9998, 0.7212], ["O", 0.6682, 0.9942, 0.906], ["Hf", 0.146, 0.1766, 0.6964], ["Hf", 0.6207, 0.641, 0.7708], ["O", 0.6609, 0.8355, 0.6737], ["Hf", 0.8537, 0.5005, 0.9299], ["N", 0.5255, 0.016, 0.9557], ["Hf", 0.2651, 0.1146, 0.7602], ["Hf", 0.6376, 0.6575, 0.6978], ["Hf", 0.0066, 0.7811, 0.798], ["Hf", 0.6136, 0.8967, 0.8202], ["O", 0.7535, 0.3201, 0.8458], ["O", 0.1259, 0.1602, 0.7818], ["O", 0.1008, 0.4598, 0.7268], ["Hf", 0.0933, 0.408, 0.8797], ["O", 0.234, 0.7886, 0.8244], ["O", 0.3459, 0.691, 0.9575], ["O", 0.5589, 0.029, 0.842], ["O", 0.6774, 0.5578, 0.7345], ["O", 0.516, 0.9895, 0.7846], ["O", 0.0312, 0.7081, 0.9084], ["Hf", 0.7134, 0.1569, 0.937], ["Hf", 0.1851, 0.685, 0.9347], ["O", 0.967, 0.9804, 0.9608], ["O", 0.2035, 0.9512, 0.7891], ["Hf", 0.3424, 0.0284, 0.9332], ["O", 0.7744, 0.6261, 0.7897], ["N", 0.795, 0.0074, 0.8426], ["Hf", 0.925, 0.3264, 0.7013], ["O", 0.5051, 0.4932, 0.9555], ["O", 0.1543, 0.8217, 0.6762], ["O", 0.4371, 0.1265, 0.732], ["O", 0.9372, 0.4325, 0.9011], ["O", 0.6585, 0.2178, 0.8994], ["Hf", 0.0027, 0.125, 0.8206], ["O", 0.1177, 0.4321, 0.7924], ["Hf", 0.1666, 0.6406, 0.7015], ["O", 0.1375, 0.3154, 0.6712], ["O", 0.0032, 0.4885, 0.6718], ["O", 0.821, 0.6869, 0.6754], ["Hf", 0.9158, 0.3839, 0.8109]]}, "structure_after_r2scan": {"lattice_angstrom": [[9.567, 5.524, 0.0], [-9.567, 5.524, 0.0], [0.0, 0.0, 44.428]], "sites_fractional": [["Ga", 0.9993, 0.4973, 0.6306], ["Ga", 0.1606, 0.8279, 0.6328], ["Ga", 0.9938, 0.9967, 0.6333], ["Ga", 0.1615, 0.3323, 0.6307], ["Ga", 0.3284, 0.6632, 0.6322], ["Ga", 0.3248, 0.1602, 0.6318], ["Ga", 0.4946, 0.4981, 0.6316], ["Ga", 0.6609, 0.8309, 0.6321], ["Ga", 0.4946, 0.9974, 0.6311], ["Ga", 0.6621, 0.3307, 0.6246], ["Ga", 0.8275, 0.6677, 0.6339], ["Ga", 0.8297, 0.1631, 0.6309], ["N", 0.162, 0.6653, 0.6167], ["N", 0.3257, 0.9949, 0.6169], ["N", 0.1604, 0.1628, 0.6171], ["N", 0.3293, 0.4976, 0.6168], ["N", 0.4957, 0.8313, 0.6174], ["N", 0.4934, 0.3284, 0.6174], ["N", 0.6631, 0.6652, 0.6171], ["N", 0.829, 0.9966, 0.6174], ["N", 0.6635, 0.1644, 0.6164], ["N", 0.83, 0.5007, 0.6183], ["N", 0.9957, 0.8309, 0.6184], ["N", 0.9937, 0.3296, 0.6161], ["Ga", 0.167, 0.6675, 0.5733], ["Ga", 0.3316, 0.9989, 0.5734], ["Ga", 0.1652, 0.1658, 0.5735], ["Ga", 0.3326, 0.5, 0.5733], ["Ga", 0.4995, 0.8326, 0.5735], ["Ga", 0.4971, 0.3327, 0.5726], ["Ga", 0.6668, 0.6671, 0.5736], ["Ga", 0.8332, 0.9991, 0.5735], ["Ga", 0.6665, 0.1648, 0.5722], ["Ga", 0.8349, 0.5025, 0.573], ["Ga", 1.0, 0.8336, 0.5741], ["Ga", 0.9996, 0.3328, 0.5728], ["N", 0.0, 0.5, 0.5587], ["N", 0.1667, 0.8333, 0.5587], ["N", 0.0, 0.0, 0.5587], ["N", 0.1667, 0.3333, 0.5587], ["N", 0.3333, 0.6667, 0.5587], ["N", 0.3333, 0.1667, 0.5587], ["N", 0.5, 0.5, 0.5587], ["N", 0.6667, 0.8333, 0.5587], ["N", 0.5, 0.0, 0.5587], ["N", 0.6667, 0.3333, 0.5587], ["N", 0.8333, 0.6667, 0.5587], ["N", 0.8333, 0.1667, 0.5587], ["Ga", 0.0, 0.5, 0.5146], ["Ga", 0.1667, 0.8333, 0.5146], ["Ga", 0.0, 0.0, 0.5146], ["Ga", 0.1667, 0.3333, 0.5146], ["Ga", 0.3333, 0.6667, 0.5146], ["Ga", 0.3333, 0.1667, 0.5146], ["Ga", 0.5, 0.5, 0.5146], ["Ga", 0.6667, 0.8333, 0.5146], ["Ga", 0.5, 0.0, 0.5146], ["Ga", 0.6667, 0.3333, 0.5146], ["Ga", 0.8333, 0.6667, 0.5146], ["Ga", 0.8333, 0.1667, 0.5146], ["N", 0.1667, 0.6667, 0.5002], ["N", 0.3333, 1.0, 0.5002], ["N", 0.1667, 0.1667, 0.5002], ["N", 0.3333, 0.5, 0.5002], ["N", 0.5, 0.8333, 0.5002], ["N", 0.5, 0.3333, 0.5002], ["N", 0.6667, 0.6667, 0.5002], ["N", 0.8333, 1.0, 0.5002], ["N", 0.6667, 0.1667, 0.5002], ["N", 0.8333, 0.5, 0.5002], ["N", 0.0, 0.8333, 0.5002], ["N", 1.0, 0.3333, 0.5002], ["Ga", 0.1667, 0.6667, 0.4562], ["Ga", 0.3333, 1.0, 0.4562], ["Ga", 0.1667, 0.1667, 0.4562], ["Ga", 0.3333, 0.5, 0.4562], ["Ga", 0.5, 0.8333, 0.4562], ["Ga", 0.5, 0.3333, 0.4562], ["Ga", 0.6667, 0.6667, 0.4562], ["Ga", 0.8333, 1.0, 0.4562], ["Ga", 0.6667, 0.1667, 0.4562], ["Ga", 0.8333, 0.5, 0.4562], ["Ga", 0.0, 0.8333, 0.4562], ["Ga", 1.0, 0.3333, 0.4562], ["N", 0.0, 0.5, 0.4417], ["N", 0.1667, 0.8333, 0.4417], ["N", 0.0, 0.0, 0.4417], ["N", 0.1667, 0.3333, 0.4417], ["N", 0.3333, 0.6667, 0.4417], ["N", 0.3333, 0.1667, 0.4417], ["N", 0.5, 0.5, 0.4417], ["N", 0.6667, 0.8333, 0.4417], ["N", 0.5, 0.0, 0.4417], ["N", 0.6667, 0.3333, 0.4417], ["N", 0.8333, 0.6667, 0.4417], ["N", 0.8333, 0.1667, 0.4417], ["Ga", 0.0, 0.5, 0.3977], ["Ga", 0.1667, 0.8333, 0.3977], ["Ga", 0.0, 0.0, 0.3977], ["Ga", 0.1667, 0.3333, 0.3977], ["Ga", 0.3333, 0.6667, 0.3977], ["Ga", 0.3333, 0.1667, 0.3977], ["Ga", 0.5, 0.5, 0.3977], ["Ga", 0.6667, 0.8333, 0.3977], ["Ga", 0.5, 0.0, 0.3977], ["Ga", 0.6667, 0.3333, 0.3977], ["Ga", 0.8333, 0.6667, 0.3977], ["Ga", 0.8333, 0.1667, 0.3977], ["N", 0.1667, 0.6667, 0.3833], ["N", 0.3333, 1.0, 0.3833], ["N", 0.1667, 0.1667, 0.3833], ["N", 0.3333, 0.5, 0.3833], ["N", 0.5, 0.8333, 0.3833], ["N", 0.5, 0.3333, 0.3833], ["N", 0.6667, 0.6667, 0.3833], ["N", 0.8333, 1.0, 0.3833], ["N", 0.6667, 0.1667, 0.3833], ["N", 0.8333, 0.5, 0.3833], ["N", 0.0, 0.8333, 0.3833], ["N", 1.0, 0.3333, 0.3833], ["H", 0.3333, 1.0, 0.3603], ["H", 0.1667, 0.1667, 0.3603], ["H", 0.3333, 0.5, 0.3603], ["H", 0.5, 0.8333, 0.3603], ["H", 0.6667, 0.6667, 0.3603], ["H", 0.6667, 0.1667, 0.3603], ["H", 0.8333, 0.5, 0.3603], ["H", 0.0, 0.8333, 0.3603], ["H", 1.0, 0.3333, 0.3603], ["Ga", 0.0064, 0.5063, 0.0005], ["Ga", 0.1733, 0.8412, 0.9995], ["Ga", 0.0001, 0.0003, 0.002], ["Ga", 0.1707, 0.3326, 0.9991], ["Ga", 0.3392, 0.6712, 0.0], ["Ga", 0.3397, 0.1701, 0.0029], ["Ga", 0.5044, 0.5021, 0.999], ["Ga", 0.6688, 0.8336, 0.9991], ["Ga", 0.5078, 0.0052, 0.9984], ["Ga", 0.6767, 0.3364, 0.9992], ["Ga", 0.8374, 0.6691, 0.9986], ["Ga", 0.8431, 0.1691, 0.0018], ["N", 0.1732, 0.6729, 0.0143], ["N", 0.3417, 0.0037, 0.0149], ["N", 0.1695, 0.1657, 0.0155], ["N", 0.338, 0.5027, 0.0134], ["N", 0.5051, 0.8374, 0.014], ["N", 0.5105, 0.3396, 0.0142], ["N", 0.6696, 0.6679, 0.0137], ["N", 0.8326, 0.9982, 0.0154], ["N", 0.6745, 0.1704, 0.0143], ["N", 0.8385, 0.5039, 0.0143], ["N", 0.0032, 0.8342, 0.0146], ["N", 0.0076, 0.3396, 0.0144], ["Ga", 0.1677, 0.6678, 0.0582], ["Ga", 0.3345, 0.9997, 0.0585], ["Ga", 0.1667, 0.1665, 0.0589], ["Ga", 0.334, 0.5004, 0.0578], ["Ga", 0.5009, 0.8343, 0.0579], ["Ga", 0.5024, 0.3352, 0.0583], ["Ga", 0.6672, 0.6669, 0.0578], ["Ga", 0.8324, 0.999, 0.0589], ["Ga", 0.6671, 0.167, 0.0582], ["Ga", 0.8338, 0.5007, 0.0581], ["Ga", 0.0003, 0.8329, 0.0583], ["Ga", 0.0014, 0.3347, 0.0584], ["N", 0.0, 0.5, 0.0729], ["N", 0.1667, 0.8333, 0.0729], ["N", 0.0, 0.0, 0.0729], ["N", 0.1667, 0.3333, 0.0729], ["N", 0.3333, 0.6667, 0.0729], ["N", 0.3333, 0.1667, 0.0729], ["N", 0.5, 0.5, 0.0729], ["N", 0.6667, 0.8333, 0.0729], ["N", 0.5, 0.0, 0.0729], ["N", 0.6667, 0.3333, 0.0729], ["N", 0.8333, 0.6667, 0.0729], ["N", 0.8333, 0.1667, 0.0729], ["Ga", 0.0, 0.5, 0.1169], ["Ga", 0.1667, 0.8333, 0.1169], ["Ga", 0.0, 0.0, 0.1169], ["Ga", 0.1667, 0.3333, 0.1169], ["Ga", 0.3333, 0.6667, 0.1169], ["Ga", 0.3333, 0.1667, 0.1169], ["Ga", 0.5, 0.5, 0.1169], ["Ga", 0.6667, 0.8333, 0.1169], ["Ga", 0.5, 0.0, 0.1169], ["Ga", 0.6667, 0.3333, 0.1169], ["Ga", 0.8333, 0.6667, 0.1169], ["Ga", 0.8333, 0.1667, 0.1169], ["N", 0.1667, 0.6667, 0.1313], ["N", 0.3333, 1.0, 0.1313], ["N", 0.1667, 0.1667, 0.1313], ["N", 0.3333, 0.5, 0.1313], ["N", 0.5, 0.8333, 0.1313], ["N", 0.5, 0.3333, 0.1313], ["N", 0.6667, 0.6667, 0.1313], ["N", 0.8333, 1.0, 0.1313], ["N", 0.6667, 0.1667, 0.1313], ["N", 0.8333, 0.5, 0.1313], ["N", 0.0, 0.8333, 0.1313], ["N", 1.0, 0.3333, 0.1313], ["Ga", 0.1667, 0.6667, 0.1754], ["Ga", 0.3333, 1.0, 0.1754], ["Ga", 0.1667, 0.1667, 0.1754], ["Ga", 0.3333, 0.5, 0.1754], ["Ga", 0.5, 0.8333, 0.1754], ["Ga", 0.5, 0.3333, 0.1754], ["Ga", 0.6667, 0.6667, 0.1754], ["Ga", 0.8333, 1.0, 0.1754], ["Ga", 0.6667, 0.1667, 0.1754], ["Ga", 0.8333, 0.5, 0.1754], ["Ga", 0.0, 0.8333, 0.1754], ["Ga", 1.0, 0.3333, 0.1754], ["N", 0.0, 0.5, 0.1898], ["N", 0.1667, 0.8333, 0.1898], ["N", 0.0, 0.0, 0.1898], ["N", 0.1667, 0.3333, 0.1898], ["N", 0.3333, 0.6667, 0.1898], ["N", 0.3333, 0.1667, 0.1898], ["N", 0.5, 0.5, 0.1898], ["N", 0.6667, 0.8333, 0.1898], ["N", 0.5, 0.0, 0.1898], ["N", 0.6667, 0.3333, 0.1898], ["N", 0.8333, 0.6667, 0.1898], ["N", 0.8333, 0.1667, 0.1898], ["Ga", 0.0, 0.5, 0.2338], ["Ga", 0.1667, 0.8333, 0.2338], ["Ga", 0.0, 0.0, 0.2338], ["Ga", 0.1667, 0.3333, 0.2338], ["Ga", 0.3333, 0.6667, 0.2338], ["Ga", 0.3333, 0.1667, 0.2338], ["Ga", 0.5, 0.5, 0.2338], ["Ga", 0.6667, 0.8333, 0.2338], ["Ga", 0.5, 0.0, 0.2338], ["Ga", 0.6667, 0.3333, 0.2338], ["Ga", 0.8333, 0.6667, 0.2338], ["Ga", 0.8333, 0.1667, 0.2338], ["N", 0.1667, 0.6667, 0.2482], ["N", 0.3333, 1.0, 0.2482], ["N", 0.1667, 0.1667, 0.2482], ["N", 0.3333, 0.5, 0.2482], ["N", 0.5, 0.8333, 0.2482], ["N", 0.5, 0.3333, 0.2482], ["N", 0.6667, 0.6667, 0.2482], ["N", 0.8333, 1.0, 0.2482], ["N", 0.6667, 0.1667, 0.2482], ["N", 0.8333, 0.5, 0.2482], ["N", 0.0, 0.8333, 0.2482], ["N", 1.0, 0.3333, 0.2482], ["H", 0.3333, 1.0, 0.2712], ["H", 0.1667, 0.1667, 0.2712], ["H", 0.3333, 0.5, 0.2712], ["H", 0.5, 0.8333, 0.2712], ["H", 0.6667, 0.6667, 0.2712], ["H", 0.6667, 0.1667, 0.2712], ["H", 0.8333, 0.5, 0.2712], ["H", 0.0, 0.8333, 0.2712], ["H", 1.0, 0.3333, 0.2712], ["O", 0.4851, 0.0206, 0.6708], ["Zr", 0.2262, 0.1259, 0.8734], ["O", 0.8137, 0.1534, 0.6724], ["Hf", 0.4762, 0.8226, 0.7494], ["O", 0.7482, 0.3414, 0.7812], ["Hf", 0.4035, 0.3272, 0.8167], ["O", 0.264, 0.486, 0.8492], ["O", 0.2137, 0.2268, 0.8347], ["O", 0.8673, 0.1646, 0.9604], ["O", 0.9683, 0.7714, 0.7544], ["O", 0.2469, 0.2726, 0.7343], ["O", 0.9433, 0.9159, 0.8122], ["Zr", 0.6114, 0.1701, 0.7567], ["O", 0.4572, 0.4971, 0.7921], ["O", 0.2958, 0.1383, 0.6729], ["O", 0.1951, 0.6133, 0.894], ["Hf", 0.5102, 0.8429, 0.9287], ["Hf", 0.3363, 0.9933, 0.6971], ["O", 0.4272, 0.7376, 0.8374], ["O", 0.8117, 0.8403, 0.721], ["O", 0.0198, 0.5407, 0.959], ["O", 0.0526, 0.5347, 0.844], ["N", 0.1821, 0.8645, 0.9568], ["O", 0.6511, 0.7328, 0.8414], ["O", 0.6853, 0.4981, 0.9051], ["Zr", 0.2375, 0.6096, 0.8141], ["O", 0.8339, 0.8097, 0.9029], ["O", 0.9066, 0.2004, 0.7885], ["Hf", 0.4658, 0.604, 0.8612], ["O", 0.6315, 0.821, 0.7799], ["O", 0.5092, 0.5036, 0.6719], ["N", 0.4373, 0.196, 0.7889], ["O", 0.6452, 0.0151, 0.7313], ["O", 0.5108, 0.674, 0.9037], ["O", 0.3721, 0.189, 0.9619], ["Hf", 0.8518, 0.8492, 0.8559], ["O", 0.4312, 0.1912, 0.8471], ["O", 0.3334, 0.6924, 0.776], ["O", 0.6394, 0.8026, 0.9571], ["Zr", 0.9761, 0.8094, 0.7091], ["O", 0.3489, 0.8675, 0.9117], ["Hf", 0.0884, 0.2946, 0.7575], ["Zr", 0.8425, 0.533, 0.7535], ["O", 0.9164, 0.2058, 0.902], ["O", 0.9792, 0.6227, 0.7169], ["O", 0.7781, 0.3236, 0.726], ["O", 0.9625, 0.2727, 0.8454], ["Hf", 0.6012, 0.3325, 0.873], ["O", 0.2019, 0.3129, 0.8992], ["Hf", 0.025, 0.1561, 0.9322], ["Zr", 0.7563, 0.1426, 0.8665], ["Hf", 0.7858, 0.9957, 0.7046], ["O", 0.5246, 0.6837, 0.7309], ["O", 0.9836, 0.9935, 0.6756], ["Zr", 0.6722, 0.661, 0.9302], ["O", 0.4134, 0.2277, 0.9033], ["O", 0.5129, 0.4484, 0.8537], ["O", 0.9511, 0.7316, 0.8469], ["Hf", 0.3408, 0.3237, 0.9347], ["O", 0.2316, 0.95, 0.8623], ["N", 0.175, 0.3034, 0.9581], ["N", 0.1562, 0.0573, 0.9187], ["O", 0.7255, 0.338, 0.9575], ["Hf", 0.3805, 0.0157, 0.8194], ["N", 0.9654, 0.1691, 0.7217], ["O", 0.018, 0.0405, 0.8651], ["N", 0.8333, 0.6703, 0.9557], ["O", 0.9839, 0.5752, 0.7891], ["O", 0.321, 0.8214, 0.7218], ["Hf", 0.007, 0.8606, 0.9338], ["O", 0.3017, 0.6516, 0.6721], ["Hf", 0.1149, 0.7283, 0.865], ["O", 0.1593, 0.9968, 0.721], ["O", 0.6648, 0.9936, 0.9059], ["Hf", 0.1458, 0.1727, 0.6964], ["Hf", 0.6219, 0.638, 0.7704], ["O", 0.6621, 0.8314, 0.6737], ["Hf", 0.8503, 0.5056, 0.9298], ["N", 0.5268, 0.0209, 0.9554], ["Hf", 0.2662, 0.1153, 0.76], ["Hf", 0.6369, 0.6523, 0.6978], ["Hf", 0.008, 0.7794, 0.7983], ["Hf", 0.6051, 0.8918, 0.8198], ["O", 0.7458, 0.3171, 0.8452], ["O", 0.1304, 0.1633, 0.7823], ["O", 0.1017, 0.4567, 0.7265], ["Hf", 0.0843, 0.4066, 0.8794], ["O", 0.2162, 0.7847, 0.8233], ["O", 0.3418, 0.6939, 0.958], ["O", 0.5525, 0.0254, 0.8415], ["O", 0.6793, 0.5545, 0.734], ["O", 0.5127, 0.9851, 0.7841], ["O", 0.0263, 0.7093, 0.9088], ["Hf", 0.715, 0.163, 0.9356], ["Hf", 0.1831, 0.6896, 0.9347], ["O", 0.9628, 0.9831, 0.961], ["O", 0.2012, 0.9519, 0.7883], ["Hf", 0.3451, 0.0337, 0.9325], ["O", 0.7755, 0.625, 0.7895], ["N", 0.788, 0.0035, 0.8417], ["Hf", 0.9269, 0.3218, 0.7009], ["O", 0.5005, 0.4927, 0.9556], ["O", 0.1543, 0.8184, 0.676], ["O", 0.4384, 0.1239, 0.7318], ["O", 0.9254, 0.4325, 0.9005], ["O", 0.6436, 0.2109, 0.8985], ["Hf", 0.9986, 0.1224, 0.8204], ["O", 0.1149, 0.4279, 0.7926], ["Hf", 0.1664, 0.6371, 0.7014], ["O", 0.1367, 0.3113, 0.6711], ["O", 0.0034, 0.485, 0.6716], ["O", 0.8211, 0.6832, 0.6753], ["Hf", 0.9097, 0.3787, 0.8107]]}, "definitions": "The barrier for holes is the channel's valence edge less the insulator's, and that for electrons is the insulator's conduction edge less the channel's. By our own rule, the glass's valence edge passes over one filled level for every 20 anions, which in oxides usually puts it 0.2 to 0.7 eV under the highest, and with nitrogen can put it further. Its conduction edge passes over up to as many empty levels that are spread over fewer than ten atoms.", "run_times": ["r²SCAN and HSE06 on the channel's crystal (4 atoms): 11 s on 16 vCPUs (Intel Xeon).", "melt, quench and vibrations of the glass with PET-MAD, 6 runs (102 atoms): 1,364 to 1,924 s each on 4 vCPUs (AMD EPYC, Intel Xeon).", "r²SCAN relaxation of the glass in the DFT code, 6 runs (102 atoms): 224 to 670 s each on 16 vCPUs (Intel Xeon).", "levels of the glass in the DFT code, once with HSE06 and twice with dielectric-dependent PBE0, 6 runs (102 atoms): 634 to 1,462 s each on 16 vCPUs (Intel Xeon).", "melt and quench of the insulator on the channel with PET-MAD, 10 runs (281 atoms): 1,383 to 2,336 s each on 16 vCPUs (AMD EPYC, Intel Xeon).", "r²SCAN relaxation of the stack in the DFT code, 10 runs (371 atoms): 406 to 1,222 s each on 16 vCPUs (Intel Xeon)."]}